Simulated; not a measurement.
{"formula": "BaAu2GeTe2S2", "space_group": "C2", "property": "electric field gradients and quadrupole couplings", "method": {"name": "r²SCAN+rVV10", "program": "dft", "known_error": "These runs use's own PAW data, which differ from the ground state's."}, "notes": ["The gradients are for atoms at rest. Vzz is the tensor's principal value of largest size. A coupling is the size of eQVzz/h, for the isotope's tabulated quadrupole moment Q (Stone, IAEA, INDC(NDS)-0833, 2021). A site's number counts its element's sites in the structure's order.", "Spin–orbit coupling is left out, which can move the gradients at and beside Au and Te. In our tests it moved some heavy elements' by next to nothing, and Bi's in Bi₂Se₃ by over half.", "The remaining notes are on the crystal's structure and ground state.", "Without spin–orbit coupling, a narrow gap in r²SCAN+rVV10 of a compound of Sb, Te, Hg or Tl can be too wide as well as too narrow."], "caution": "Some of these results are doubtful; see the notes after them.", "values": {"sites": {"Ba": {"Vzz_1e21_V_per_m2": -6.62, "asymmetry": 0.94, "isotope": "137Ba", "quadrupole_coupling_size_MHz": 37.8, "highest_NQR_line_MHz": 21.5}, "Au1": {"Vzz_1e21_V_per_m2": -39.0, "asymmetry": 0.06, "Vzz_axis": "towards a neighbouring S", "isotope": "197Au", "quadrupole_coupling_size_MHz": 516, "highest_NQR_line_MHz": 258}, "Au2": {"Vzz_1e21_V_per_m2": -41.5, "asymmetry": 0.15, "Vzz_axis": "towards a neighbouring Te", "isotope": "197Au", "quadrupole_coupling_size_MHz": 549, "highest_NQR_line_MHz": 276}, "Ge": {"Vzz_1e21_V_per_m2": -1.65, "asymmetry": 0.32, "isotope": "73Ge", "quadrupole_coupling_size_MHz": 7.82, "highest_NQR_line_MHz": 1.29}, "Te": {"Vzz_1e21_V_per_m2": -44.8, "asymmetry": 0.87}, "S": {"Vzz_1e21_V_per_m2": 12.2, "asymmetry": 0.98, "isotope": "33S", "quadrupole_coupling_size_MHz": 20.5, "highest_NQR_line_MHz": 11.8}}}, "structure": {"cell": {"a": 10.332, "b": 8.424, "c": 6.775, "beta": 127.82}, "sites": [["Ba", "2a", 0, 0, 0], ["Au", "2b", 0, 0.3296, 0.5], ["Au", "2b", 0, 0.6792, 0.5], ["Ge", "2a", 0, 0.4719, 0], ["Te", "4c", 0.1936, 0.6567, 0.3802], ["S", "4c", 0.1536, 0.3227, 0.9394]], "relaxed_in": "r²SCAN+rVV10", "starting_structure": "a calculated one from the Open Quantum Materials Database"}, "ground_state": {"method": "r²SCAN+rVV10", "program": "dft", "energy_above_hull_meV_per_atom": 119, "magnetic_order": "none"}, "notes_on_the_results": {"notes": ["By Löwdin's projections in the DFT code, Au1's d orbitals hold 9.69 electrons, and dxy + dx²−y² − (dxz + dyz)/2 − dz² is +0.19, with z along the axis of Vzz; Au2's d orbitals hold 9.77 electrons, and dxy + dx²−y² − (dxz + dyz)/2 − dz² is +0.15, with z along the axis of Vzz. These counts move charge from anions to cations, so they compare only between sites with like neighbours, and to about 0.03 electron. A positive imbalance makes Vzz more positive, but uneven p orbitals, which aren't counted, often outweigh it.", "The gradient at Au1 and Au2 is less sure than the known error says. Those of linear gold(I) were 11 to 38% too small, and those of square-planar gold(III) up to 1.9 mm/s off, most of all where the measured one is near zero.", "Where the asymmetry is near 1, Vzz's sign and axis say little.", "The remaining notes are on the crystal's structure and ground state.", "We don't give the band gap with spin–orbit coupling, which is in doubt."]}, "run_times": {"this_property": ["r²SCAN+rVV10 single point with electric field gradients (8 atoms, 180 k-points): 56 s on 4 vCPUs (Intel Xeon).", "r²SCAN+rVV10 single point (8 atoms, 180 k-points): 46 s on 4 vCPUs (AMD EPYC).", "Together these used 6.8 vCPU-minutes."]}}